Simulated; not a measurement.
{"step": "CoCl2* + SiI3* → CoCl* + SiClI3*", "face": "CoSi(100)", "about": "Part of a network of reactions for the thermal atomic layer deposition of CoSi on itself. The slab was cut from the crystal at rev-vdW-DF2's lattice (a = 4.419 Å), and is 7.5 Å thick, with its lowest 50% of atoms held and Co and Si outermost. In rev-vdW-DF2 it had the lowest surface energy, by only 1 to 3%, of 29 endings of 6 low-index faces that aren't polar, each in its smallest cell, at chemical potentials midway between those of the film's equilibria with its two neighbouring solids. In rev-vdW-DF2's tests of this slab with Cl, CO and an adatom, a finer k-mesh than the energies' moved an energy of adsorption by up to 0.008 eV (0.5%), a wider cell (where the site was the same) by 0.005 eV (0.3%), and more held layers by 0.01 eV (0.7%), where the percentages are of those energies' mean size. The clean slab has no moment in rev-vdW-DF2, but r²SCAN+rVV10 has a magnetic state that is 20 meV an atom lower, which isn't used.", "method": "Plane-wave PAW DFT in our DFT code. rev-vdW-DF2 made the structures and vibrations, from starts that learned potentials proposed, and r²SCAN+rVV10, optB88-vdW and RPBE are single points on those structures. optB88-vdW is close kin to rev-vdW-DF2, so their agreement shows little, and RPBE has no dispersion, so it binds large fragments too weakly. A star marks what is adsorbed. Each fragment is alone in its cell on a clean face, where a film that grows is crowded and rough. Energies are electronic, with no zero-point energy unless they say so. The slab is Co48Si48, with its lowest 48 atoms held, in a cell of 1.17 nm² by 25 Å, with a dipole correction. Its k-mesh is 2×2 shifted for structures and 3×3 for energies, which are extrapolated from a Gaussian smearing of 0.2 eV. Each energy had a search for lower electronic states. rev-vdW-DF2's also tested for a magnet, and the other methods have spin only where it found one. Wavenumbers are with the slab held still, so by the reduced mass the stretch of a bond to one of its atoms is too low, by up to about half where that atom is much the lighter. Reactants and products are each at their lowest found, and apart, from runs that aren't among those timed here. For a metal complex that any cycle doses, a whole silane, H2, O2, O3 and N2O, that is only among the forms in which it lands from the gas. Atoms count as bonded within 1.22 times the sum of their covalent radii plus 0.1 Å, and hollows of different stacking aren't told apart.", "search": "The learned potential PET-MAD began 18 scans and 40 guesses with the bonds half made, and refined the lowest, which it also tried at 24 other places. Another learned potential climbed from 32 copies of the lowest tops. DFT tried 2 of the lowest paths, and a lower one may exist. Moves between sites and conformers are taken to be faster than the step. One calculator jumped between all these structures, which is the likely cause of any warning on its trajectory's energy.", "known_errors": ["Against 15 barriers of small molecules on Ru, Rh, Ir and NiAl, derived from measurements (three are those of functionals that match molecular beams, one of them RPBE), the mean absolute error was 0.41 eV (46% of the mean size) in rev-vdW-DF2, 0.50 (55%) in r²SCAN+rVV10, 0.35 (39%) in optB88-vdW and 0.16 (18%) in RPBE. On average rev-vdW-DF2 put the 7 from the gas 0.56 eV (77%) too low, the 5 splittings on the surface 0.29 eV (31%) too low and the 3 recombinations 0.28 eV (22%) too high. In rev-vdW-DF2, 29 differences between them of over 0.2 eV (0.87 on average) were 58% off, and 86% had the right sign. So rev-vdW-DF2 missed our pass mark (0.2 eV and 25%, with differences under 50% off and 85% right in sign). RPBE met it. Trends between faces are barely tested. No measured case had a halogen, a precursor or a large ligand, or was on Mo or a silicide.", "In all 26 whole reactions that were checked against tabulated enthalpies (of metal halides, carbonyls and RuO₄), all four methods put the way from the gaseous precursor to the film too far uphill, by a mean 1.6 to 1.9 eV a molecule (47% to 57% of the mean size). Their spread doesn't show this error, and how it's shared among the steps is unknown.", "A random 162 steps were searched again on PET-MAD alone, about three times as hard and from another seed. In rev-vdW-DF2 its top was over 0.1 eV lower (about 14% of a typical barrier) in 24, and that much higher in 11. Only 10 of the lower ones were converged saddles that lead to the products, and those were at most 0.5 eV lower.", "As a test of the program alone, VASP made r²SCAN+rVV10 single points on the same structures for 1099 steps of smaller fragments without spin. Its barriers differed from our DFT code's by a mean 0.004 eV (0.6% of their mean size), and by at most 0.03."], "outcome": "On the lowest proposed path DFT couldn't converge this step's saddle, so the barrier is only an estimate, which may be too high or too low. The top is no stationary point: DFT relaxed it with its reacting coordinates held where PET-MAD's path was highest, and with springs on any other bond within the adsorbate that was about to part. ", "reaction_energy_eV": {"rev-vdW-DF2": 0.65, "r²SCAN+rVV10": 0.79, "optB88-vdW": 0.6, "RPBE": 0.61, "range": "0.19 eV, 29% of their mean size (0.19 eV without RPBE)", "signs": "agree"}, "in_rev-vdW-DF2": {"apart": {"CoCl2*": "Co to 3 Co and 2 Si; Cl to 1 Co (×2)", "SiI3*": "I to 1 Co (×2); Si to 1 Co", "CoCl*": "Co to 3 Co and 2 Si; Cl to 1 Co", "SiClI3*": "Si to 1 Si; I to 1 Co (×3)"}, "at_the_top": {"bonds_to_the_slab_Å": {"Co1–Si(s)": [2.24, 2.31], "Co1–Co(s)": [2.52, 2.61, 2.79], "Cl2–Co(s)": [2.25], "Cl3–Co(s)": [2.21], "I4–Co(s)": [2.54], "Si5–Si(s)": [2.9], "I6–Co(s)": [2.6]}, "own_bonds_Å": {"Co1–Cl2": 2.22, "Co1–Si5": 2.19, "I4–Si5": 2.62, "Si5–I6": 2.75, "Si5–I7": 2.47}, "bader_charge_e": -0.98, "bader_charges_e": {"Co1": -0.03, "Cl2": -0.49, "Cl3": -0.54, "I4": -0.24, "Si5": 0.96, "I6": -0.25, "I7": -0.4}, "work_function_eV": {"clean": 4.79, "with_it": 5.19}, "d_band_centre_of_the_bonded_atoms_when_clean_eV": -1.11, "moment_of_the_cell_μB": 0.86, "largest_move_of_a_slab_atom_Å": 0.17, "wavenumbers_cm-1": "57i 27 34 36 49 56 68 72 79 83 94 103 117 151 162 202 224 255 306 319 422"}}, "notes": ["Past the top further bonds part, to give Co(SiClI2)ClI*, so the path doesn't end at the equation's products, and any backward rate follows only from detailed balance.", "In r²SCAN+rVV10 the top lies below the reactants or the products, so the barrier is only the rise to the higher of those."], "doubts": ["Some of these results are doubtful; see the notes after them."], "notes_on_the_results": {"doubts": ["CoCl* has a moment, but r²SCAN+rVV10 would make the whole slab a magnet. So that method ran without spin, and its energy includes rev-vdW-DF2's change with spin, of -0.07 eV.", "The top has a moment, but r²SCAN+rVV10 would make the whole slab a magnet. So that method ran without spin, and its energy includes rev-vdW-DF2's change with spin, of -0.02 eV."]}, "run_times": ["a search for a fragment's poses with the learned potential PET-MAD (99 atoms): 795 s on 16 vCPUs (AMD EPYC).", "a search for a step's saddles with the learned potential PET-MAD (103 atoms): 2,892 s on 16 vCPUs (Intel Xeon).", "rev-vdW-DF2 search for a saddle and its ends in our DFT code, with the learned potential PET-MAD choosing the steps (103 atoms): 9,616 s on 16 vCPUs (Intel Xeon).", "rev-vdW-DF2 relaxation of a slab in our DFT code (96 atoms): 26 s on 16 vCPUs (AMD EPYC).", "rev-vdW-DF2 single point on a slab in our DFT code, with a search for lower electronic states, 3 runs (96 to 103 atoms): 18 to 381 s each on 16 vCPUs (AMD EPYC, Intel Xeon).", "r²SCAN+rVV10 single point on a slab in our DFT code, with a search for lower electronic states, 2 runs (96 to 103 atoms): 173 to 886 s each on 16 vCPUs (AMD EPYC, Intel Xeon).", "optB88-vdW single point on a slab in our DFT code, with a search for lower electronic states (96 atoms): 42 s on 16 vCPUs (AMD EPYC).", "RPBE single point on a slab in our DFT code, with a search for lower electronic states (96 atoms): 36 s on 16 vCPUs (AMD EPYC).", "searches for saddles and their ends with a learned potential, and not DFT (103 atoms): 22 s on one shared H100.", "rev-vdW-DF2 single point on a slab in our DFT code, with a search for lower electronic states (103 atoms): 260 s on 32 vCPUs (AMD EPYC).", "optB88-vdW single point on a slab in our DFT code, with a search for lower electronic states (103 atoms): 755 s on 32 vCPUs (AMD EPYC).", "RPBE single point on a slab in our DFT code, with a search for lower electronic states (103 atoms): 942 s on 32 vCPUs (Intel Xeon).", "rev-vdW-DF2 force constants of an adsorbate by finite differences in our DFT code, 2 runs (103 atoms): 502 to 755 s each on 16 vCPUs (AMD EPYC)."]}